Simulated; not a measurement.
{"formula": "K7SrGd2B15O30", "space_group": "R32", "property": "orbital make-up of the electronic states", "method": {"name": "r²SCAN, with Löwdin's projections of the states", "program": "our DFT code", "known_error": "In our tests on 61 crystals, our DFT code and VASP agreed within 0.05 eV on a centre and 1 point on a share nine times in ten, but another choice of orbitals often changes a share by 10 to 60% of itself, and typically moves a centre by 0.1 eV, or by 0.3 for an early metal's d and 0.7 for a metal's p."}, "notes": ["Our DFT code projects the states on free atoms' orbitals, made orthogonal by Löwdin's method, and our own script averages over energy, so counts and shares are approximate.", "A shell's centre is the mean energy of the middle 80% of its filled states, over all its element's atoms, and its marks are the means around their 10% and 90% points. Its count includes its share of the bonds, so a formally empty shell has one too.", "What a shell has below the lowest energy that is counted, as in the 2s bands of N, O and F, is left out, so its count can be short.", "r²SCAN puts Gd's filled 4f states about 3 eV too high, and its empty ones too low.", "Energies are from the valence-band top, and states are counted down to −12 eV, or −17 for K 3p. A shell may have gaps between its marks, so its centre is a mean and needn't be a level. Weight in a distant band can pull a mark far out, and the centre too.", "The shares of the highest filled and the lowest empty state are means over any states that are degenerate with them. Those within 0.3 eV can differ, since a flatter band nearby can outweigh that state.", "The empty d shell of Sr is projected on for the shares, and not for the counts.", "The d shells of Sr and Gd are wide enough to take in part of the neighbours' states, so their weight in the filled states can be too high.", "These states are calculated without spin–orbit coupling, which would split Gd 4f.", "The remaining notes are on the crystal's structure and ground state.", "The gap in r²SCAN is typically 20 to 30% too narrow, by our tests.", "r²SCAN can choose the wrong magnetic order, or give one to a crystal that really has none."], "caution": "Some of these results are doubtful; see the notes after them.", "structure": {"cell": {"a": 13.175, "c": 15.469}, "sites": [["K", "3a", 0, 0, 0], ["K", "9d", 0.4867, 0, 0], ["K", "9e", 0.4651, 0, 0.5], ["Sr", "3b", 0, 0, 0.5], ["Gd", "6c", 0, 0, 0.2719], ["B", "9d", 0.746, 0, 0], ["B", "18f", 0.0799, 0.5478, 0.2829], ["B", "18f", 0.1, 0.8715, 0.1307], ["O", "18f", 0.004, 0.8136, 0.0773], ["O", "18f", 0.0055, 0.4739, 0.2182], ["O", "18f", 0.038, 0.5999, 0.339], ["O", "18f", 0.043, 0.1446, 0.622], ["O", "18f", 0.0599, 0.1653, 0.196]], "relaxed_in": "r²SCAN", "starting_structure": "a measured one from the Crystallography Open Database"}, "values": {"filled_shells": {"K 3p": {"electrons_per_atom": 6.0, "centre_eV": -11.52, "lower_mark_eV": -11.6, "upper_mark_eV": -11.4}, "Gd 5d": {"electrons_per_atom": 1.1, "centre_eV": -2.71, "lower_mark_eV": -5.0, "upper_mark_eV": -0.9}, "Gd 4f": {"electrons_per_atom": 7.1, "centre_eV": -1.62, "lower_mark_eV": -1.9, "upper_mark_eV": -0.9}, "B 2p": {"electrons_per_atom": 1.1, "centre_eV": -4.67, "lower_mark_eV": -7.1, "upper_mark_eV": -2.2}, "O 2p": {"electrons_per_atom": 5.0, "centre_eV": -2.62, "lower_mark_eV": -6.7, "upper_mark_eV": -0.6}}, "shares_within_0.3_eV_of_the_valence_band_top_percent": {"O 2p": 88, "Gd 4f": 7, "B 2p": 1, "the rest": 3}, "shares_within_0.3_eV_of_the_conduction_band_bottom_percent": {"Sr 4d": 5, "Gd 4f": 3, "O 2p": 2, "B 2p": 2, "the rest": 88}, "shares_of_the_highest_filled_state_percent": {"O 2p": 85, "Gd 4f": 11, "B 2p": 1, "Sr 4d": 1, "the rest": 2}, "shares_of_the_lowest_empty_state_percent": {"Sr 4d": 4, "Gd 4f": 3, "B 2p": 1, "O 2p": 1, "the rest": 91}, "other_spins_edge_below_the_valence_band_top_eV": 0.18, "other_spins_edge_above_the_conduction_band_bottom_eV": 0.01, "top_and_bottom_have_opposite_spins": true}, "ground_state": {"method": "r²SCAN", "program": "our DFT code", "energy_above_hull_meV_per_atom": 5, "magnetic_order": "ferromagnetic", "kind_of_order_is_decided_in_this_method": false}, "notes_on_the_results": {"notes": ["The highest energy at which K 3p holds most of the states is −11.41 eV, and the next band begins 3.00 eV above that.", "The rest of the states lies in shells that aren't named, such as most elements' outer s, or in no orbital, as between the atoms. At the conduction-band bottom it is so large that the named shells are a poor description. Most metals' empty p shells aren't projected on, so their neighbours' counts and shares take in part of that weight.", "The remaining notes are on the crystal's structure and ground state.", "The magnetic order is undecided, since the lowest states are too close to rank with confidence. The spins lie 7.1 Å or more apart and hardly couple, so they would be paramagnetic at all but the lowest temperatures."]}, "run_times": {"this_property": ["Our DFT code, r²SCAN single point with density of states, 2 runs (55 atoms, 3×3×3 k-mesh, 6×6×6 k-mesh for the density of states, spin-polarised): 5.6 to 5.7 min each on 16 vCPUs (AMD EPYC).", "Of these, the runs added for the analysis of the shells (methods run: r²SCAN) used 91 vCPU-minutes.", "Of these, the runs added for the analysis of the band edges (methods run: r²SCAN) used 89 vCPU-minutes.", "A calculation may also rest on runs that weren't added for it."]}}